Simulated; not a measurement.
{"material": "amorphous SiO₂/largely crystalline HfO₂ with an oxide layer of 50% Sr and 50% Ta", "family": "dipole layers between amorphous silica and largely crystalline hafnia", "design": {"dopant": "Ta", "codopant": "Sr", "share": 50}, "added_cations_1e14_per_cm2": {"Sr": 3.63, "Ta": 3.63}, "method": "Learned potentials made this structure. NEP89 quenched the two films, and PET-MAD relaxed them, and then, with every mass set to 25 u, melted the middle of the stack at 5000 K, held it at 3200 K for 4.5 ps, cooled it to 1400 K in 9 ps and then to 100 K, and relaxed it. r²SCAN at 500 eV (PAW, Γ point, dipole correction) then relaxed it for up to 12 steps, towards 0.12 eV/Å. Atoms tagged 0 stayed where the potentials put them, and those tagged 2 moved as one body. The undoped stacks' and crystalline oxides' values were calculated beforehand in the DFT code, with the same PAW files. A threshold shift is the vacuum step of a blank, which is the same stack with a layer of HfO₂, less this stack's.", "check_against_measurements": "This method missed its check: for six elements, differences between mean shifts were 0.32 V off, where 0.25 was allowed and predicting no change gives 0.44. That supports a large change's direction, and not its size. The other quantities are unchecked. Measured with Sr alone, in other stacks: the most negative of five caps of unknown dose (Kirsch et al., Applied Physics Letters, 2008), whose shifts were 0.25 to 0.6 V in size (Sivasubramani et al., VLSI Symposium 2007).", "limits": "There is no silicon channel, gate metal or fixed charge, and the layer was put at the interface by hand. The potentials have no explicit long-range electrostatics. PET-MAD's energies favour large dipoles more than r²SCAN's do, so it probably exaggerates differences between layers. The slab's free faces can set its gap. The melt's height is fixed by an assumed volume for each oxide, which the added thickness mostly repeats.", "note": "This is one small glass. Its step scatters from glass to glass by 0.6 to 1.2 V, depending on the layer, so only the mean of many is a prediction. A state's shares are as the DFT code divides it among the atoms, and another division would give other shares.", "zero_of_the_shifts": "The blank only adds HfO₂ to HfO₂, which should shift nothing, yet its vacuum step lies 0.26 ± 0.05 V from that of the stack with no layer, for an unknown cause. So the zero of these shifts is unsure by about that much, and those from the blank were mostly more negative than the measured ones.", "threshold_shift_of_all_cells_V": {"mean": -0.627, "standard_error": 0.074, "cells": 128, "mean_from_the_stack_with_no_layer": -0.362}, "r2SCAN": {"vacuum_step_hafnia_less_silica_eV": -0.716, "slab_gap_eV": 3.916, "highest_filled_state_shares": {"O": 0.93, "Si": 0.05, "Hf": 0.0, "Ta": 0.0, "Sr": 0.01}, "lowest_empty_state_shares": {"O": 0.36, "Si": 0.01, "Hf": 0.11, "Ta": 0.51, "Sr": 0.01}, "threshold_shift_V": 0.169, "largest_force_left_eV_per_angstrom": 0.108, "dopants": {"Sr": {"effective_coordination_number": 5.35, "oxygen_bond_angstrom": 2.545, "share_of_its_oxygens_on_Si": 0.33, "share_of_its_oxygens_on_Hf": 0.61}, "Ta": {"effective_coordination_number": 4.48, "oxygen_bond_angstrom": 1.907, "share_of_its_oxygens_on_Si": 0.12, "share_of_its_oxygens_on_Hf": 0.62}}, "Si_O_Si_bridges": 44, "oxygens_on_one_Si": 8, "O_O_bonds": 0}, "structure_from_the_learned_potentials": {"cell_angstrom": [10.5, 10.5, 30.0], "elements": "O O Si Si O O O O O Si O O O Si Si Si O O Si O Si O O Si O Si O Si O O O O O O O Si Si O Si O Si Si Si O O O Si Si O Si O O O O Si O O Si O O O O O O Si O O O O O Si O Hf O O O O Hf Hf Hf O O O O O Hf O Hf O Hf O O O O Hf Hf O O Hf O O O Hf Hf Hf O O O O Hf O O Hf O O Hf Hf O O O O O O O O Hf O Hf O O O O Hf O O O Hf Hf O Hf O O Hf O O Ta O O O O O Ta Sr O Sr Sr O Sr O O O O Ta O O Ta", "tags": "0101110001010011111010110011101101100000001000010100000110111011010100112212122211112121211122221212111212221122211211221221111211121221222112121111111111111111111111", "positions_angstrom": [[4.548, 9.423, 6.539], [9.904, 3.512, 9.576], [1.286, 8.733, 9.148], [0.641, 2.559, 10.015], [3.924, 1.198, 13.556], [3.445, 0.786, 10.924], [8.358, 1.677, 8.709], [8.595, 7.397, 8.002], [8.01, 4.345, 7.814], [4.826, 6.068, 10.444], [7.079, 8.586, 6.049], [0.342, 1.508, 11.228], [4.397, 6.359, 8.926], [4.321, 5.8, 7.429], [5.561, 8.189, 12.47], [3.47, 0.154, 12.434], [8.793, 8.599, 10.311], [8.939, 4.969, 12.972], [9.674, 5.885, 11.932], [0.946, 1.65, 8.691], [9.354, 7.315, 9.434], [2.76, 8.645, 8.46], [5.864, 1.114, 9.884], [4.018, 1.604, 15.116], [8.089, 6.135, 5.823], [7.242, 4.876, 6.47], [7.172, 8.717, 12.507], [4.398, 1.793, 10.05], [4.516, 9.43, 12.483], [6.336, 0.711, 5.567], [5.344, 7.473, 11.04], [3.482, 5.584, 11.307], [6.229, 2.314, 7.606], [5.234, 7.148, 13.665], [3.15, 8.872, 15.045], [0.662, 1.818, 7.08], [0.393, 9.435, 6.473], [3.767, 2.085, 8.541], [6.037, 2.273, 6.009], [2.039, 2.406, 6.504], [8.977, 3.139, 8.278], [6.831, 1.205, 8.607], [0.624, 10.491, 11.679], [0.237, 0.528, 6.174], [6.647, 10.227, 7.986], [4.456, 2.57, 5.868], [3.451, 2.866, 7.123], [8.702, 8.71, 11.926], [1.895, 8.942, 6.031], [2.138, 4.719, 11.682], [9.952, 2.892, 6.995], [6.951, 3.549, 5.497], [3.434, 4.455, 7.406], [9.718, 8.455, 5.88], [8.378, 7.651, 6.415], [4.688, 3.04, 11.035], [1.811, 3.552, 10.59], [3.227, 8.516, 6.886], [9.721, 9.95, 12.366], [0.811, 5.656, 11.869], [1.857, 10.316, 12.757], [3.613, 6.975, 6.559], [7.406, 2.786, 11.603], [6.062, 5.034, 10.495], [6.135, 9.835, 6.488], [9.068, 6.047, 10.415], [0.512, 7.299, 9.324], [9.511, 7.438, 12.587], [0.296, 9.447, 8.086], [5.799, 5.492, 6.863], [6.154, 3.715, 11.498], [1.18, 9.519, 10.525], [1.451, 0.232, 22.973], [5.286, 8.986, 22.494], [2.005, 4.105, 16.541], [0.082, 0.236, 24.446], [1.26, 7.29, 20.739], [9.288, 1.981, 24.073], [1.45, 7.232, 22.972], [9.288, 8.98, 24.076], [0.1, 0.41, 16.297], [6.891, 2.599, 18.474], [3.718, 0.097, 20.792], [3.224, 7.302, 17.4], [5.331, 7.235, 24.452], [4.444, 4.934, 14.086], [8.142, 0.231, 24.502], [2.525, 6.62, 19.163], [2.563, 1.982, 22.69], [10.217, 5.686, 20.294], [4.058, 7.448, 20.271], [5.198, 0.763, 15.896], [0.083, 7.235, 24.447], [8.142, 3.732, 24.5], [4.035, 8.98, 24.077], [6.699, 7.232, 22.978], [1.027, 5.391, 18.939], [0.035, 5.488, 22.489], [6.104, 2.023, 20.171], [7.811, 1.982, 22.69], [6.434, 5.621, 18.721], [9.253, 0.449, 20.035], [0.991, 2.171, 16.755], [1.45, 3.732, 22.972], [5.002, 9.253, 20.458], [8.142, 7.231, 24.503], [5.331, 0.234, 24.451], [7.811, 5.483, 22.689], [9.24, 3.859, 20.269], [5.297, 5.64, 20.392], [7.813, 8.981, 22.69], [5.331, 3.734, 24.452], [4.035, 5.481, 24.078], [7.908, 4.235, 16.122], [1.441, 3.315, 20.871], [4.036, 1.981, 24.079], [10.3, 2.178, 20.027], [6.513, 7.354, 20.77], [0.036, 8.986, 22.49], [5.285, 5.487, 22.495], [9.173, 7.528, 20.45], [0.082, 3.733, 24.445], [2.89, 3.733, 24.5], [6.52, 0.159, 20.873], [2.682, 1.456, 15.964], [2.72, 1.759, 20.331], [6.336, 3.867, 20.906], [6.7, 0.231, 22.979], [0.226, 3.088, 14.961], [0.098, 6.001, 15.095], [4.355, 2.363, 19.411], [2.89, 0.232, 24.501], [7.714, 7.206, 19.102], [0.035, 1.987, 22.488], [2.564, 8.982, 22.686], [1.19, 0.319, 20.868], [9.287, 5.482, 24.074], [6.699, 3.732, 22.978], [5.284, 1.987, 22.494], [8.284, 3.963, 17.982], [1.522, 1.756, 18.734], [2.89, 7.232, 24.5], [10.324, 9.324, 20.362], [2.563, 5.482, 22.688], [7.863, 0.338, 16.526], [1.294, 4.663, 14.928], [2.448, 4.182, 13.217], [10.485, 8.971, 18.393], [5.95, 4.379, 12.994], [9.387, 8.446, 15.614], [4.459, 3.175, 15.097], [6.202, 10.004, 16.911], [7.999, 6.365, 14.929], [5.339, 9.938, 18.542], [8.311, 2.906, 13.889], [4.746, 3.914, 17.434], [3.716, 5.048, 19.401], [0.968, 8.233, 14.332], [5.157, 5.69, 15.749], [9.007, 5.84, 18.512], [5.794, 8.41, 16.043], [7.703, 8.775, 17.91], [9.397, 9.651, 16.958], [9.831, 2.696, 17.979], [2.814, 6.2, 14.707], [4.053, 7.469, 15.72]]}, "structure_after_r2SCAN": {"cell_angstrom": [10.5, 10.5, 30.0], "elements": "O O Si Si O O O O O Si O O O Si Si Si O O Si O Si O O Si O Si O Si O O O O O O O Si Si O Si O Si Si Si O O O Si Si O Si O O O O Si O O Si O O O O O O Si O O O O O Si O Hf O O O O Hf Hf Hf O O O O O Hf O Hf O Hf O O O O Hf Hf O O Hf O O O Hf Hf Hf O O O O Hf O O Hf O O Hf Hf O O O O O O O O Hf O Hf O O O O Hf O O O Hf Hf O Hf O O Hf O O Ta O O O O O Ta Sr O Sr Sr O Sr O O O O Ta O O Ta", "tags": "0101110001010011111010110011101101100000001000010100000110111011010100112212122211112121211122221212111212221122211211221221111211121221222112121111111111111111111111", "positions_angstrom": [[4.548, 9.423, 6.539], [9.918, 3.541, 9.551], [1.286, 8.733, 9.148], [0.678, 2.619, 9.985], [3.892, 1.398, 13.479], [3.408, 0.921, 10.903], [8.358, 1.677, 8.709], [8.595, 7.397, 8.002], [8.01, 4.345, 7.814], [4.88, 6.16, 10.431], [7.079, 8.586, 6.049], [0.388, 1.586, 11.205], [4.397, 6.359, 8.926], [4.321, 5.8, 7.429], [5.598, 8.369, 12.347], [3.479, 0.289, 12.414], [8.822, 8.657, 10.254], [8.994, 5.047, 12.95], [9.699, 5.959, 11.897], [0.946, 1.65, 8.691], [9.357, 7.34, 9.423], [2.76, 8.645, 8.46], [5.866, 1.128, 9.886], [3.998, 1.862, 15.023], [8.089, 6.135, 5.823], [7.242, 4.876, 6.47], [7.208, 8.856, 12.423], [4.42, 1.854, 10.038], [4.612, 9.647, 12.358], [6.336, 0.711, 5.567], [5.365, 7.611, 10.939], [3.545, 5.675, 11.328], [6.229, 2.314, 7.606], [5.239, 7.337, 13.531], [3.221, 9.112, 14.738], [0.662, 1.818, 7.08], [0.393, 9.435, 6.473], [3.767, 2.085, 8.541], [6.037, 2.273, 6.009], [2.039, 2.406, 6.504], [8.977, 3.139, 8.278], [6.831, 1.205, 8.607], [0.661, 10.566, 11.632], [0.237, 0.528, 6.174], [6.647, 10.227, 7.986], [4.456, 2.57, 5.868], [3.451, 2.866, 7.123], [8.738, 8.803, 11.863], [1.895, 8.942, 6.031], [2.164, 4.811, 11.628], [9.952, 2.892, 6.995], [6.951, 3.549, 5.497], [3.434, 4.455, 7.406], [9.718, 8.455, 5.88], [8.378, 7.651, 6.415], [4.743, 3.146, 10.945], [1.841, 3.647, 10.526], [3.227, 8.516, 6.886], [9.758, 10.025, 12.307], [0.839, 5.756, 11.797], [1.877, 10.41, 12.716], [3.613, 6.975, 6.559], [7.435, 2.868, 11.555], [6.13, 5.151, 10.472], [6.135, 9.835, 6.488], [9.049, 6.082, 10.399], [0.512, 7.299, 9.324], [9.516, 7.518, 12.529], [0.296, 9.447, 8.086], [5.799, 5.492, 6.863], [6.199, 3.815, 11.453], [1.201, 9.547, 10.508], [1.36, 0.675, 22.787], [5.194, 9.43, 22.308], [1.994, 4.364, 16.442], [-0.009, 0.679, 24.26], [1.195, 7.721, 20.552], [9.196, 2.425, 23.887], [1.359, 7.675, 22.786], [9.196, 9.424, 23.89], [0.121, 0.692, 16.087], [6.817, 2.965, 18.32], [3.673, 0.536, 20.587], [3.178, 7.66, 17.153], [5.24, 7.678, 24.266], [4.435, 5.156, 13.934], [8.051, 0.675, 24.315], [2.45, 7.076, 18.944], [2.471, 2.425, 22.503], [10.169, 6.055, 20.091], [3.994, 7.905, 20.029], [5.233, 1.049, 15.723], [-0.008, 7.678, 24.26], [8.051, 4.176, 24.314], [3.944, 9.424, 23.891], [6.608, 7.676, 22.792], [0.956, 5.856, 18.7], [-0.056, 5.931, 22.303], [6.01, 2.451, 20.02], [7.719, 2.426, 22.504], [6.322, 6.046, 18.543], [9.217, 0.768, 19.799], [0.979, 2.448, 16.623], [1.359, 4.176, 22.786], [4.952, 9.687, 20.267], [8.051, 7.674, 24.317], [5.24, 0.677, 24.264], [7.72, 5.926, 22.503], [9.185, 4.219, 20.046], [5.198, 6.085, 20.207], [7.722, 9.425, 22.504], [5.24, 4.177, 24.266], [3.943, 5.925, 23.892], [7.897, 4.498, 15.984], [1.349, 3.772, 20.684], [3.944, 2.424, 23.893], [10.244, 2.517, 19.861], [6.443, 7.778, 20.591], [-0.055, 9.43, 22.303], [5.193, 5.93, 22.309], [9.118, 7.898, 20.254], [-0.009, 4.177, 24.258], [2.799, 4.176, 24.314], [6.46, 0.597, 20.702], [2.696, 1.693, 15.914], [2.658, 2.205, 20.19], [6.245, 4.307, 20.716], [6.609, 0.674, 22.792], [0.232, 3.335, 14.842], [0.087, 6.232, 15.028], [4.27, 2.811, 19.253], [2.799, 0.675, 24.315], [7.645, 7.566, 18.932], [-0.056, 2.43, 22.301], [2.473, 9.426, 22.5], [1.115, 0.752, 20.694], [9.196, 5.925, 23.888], [6.608, 4.176, 22.792], [5.193, 2.431, 22.308], [8.26, 4.268, 17.849], [1.482, 2.134, 18.596], [2.798, 7.675, 24.313], [10.308, 9.669, 20.173], [2.471, 5.926, 22.502], [7.899, 0.646, 16.293], [1.295, 4.909, 14.824], [2.454, 4.293, 13.155], [10.533, 9.298, 18.208], [5.969, 4.489, 12.933], [9.4, 8.716, 15.459], [4.412, 3.432, 14.991], [6.241, 10.312, 16.739], [8.058, 6.585, 14.826], [5.361, 10.323, 18.357], [8.269, 3.023, 13.914], [4.653, 4.275, 17.309], [3.607, 5.496, 19.235], [0.994, 8.409, 14.265], [5.119, 5.948, 15.596], [8.913, 6.183, 18.338], [5.787, 8.711, 15.891], [7.722, 9.118, 17.724], [9.421, 9.952, 16.774], [9.78, 2.978, 17.802], [2.792, 6.426, 14.531], [4.089, 7.74, 15.514]]}, "run_times": ["melt and quench of 2 cells with the learned potential PET-MAD, 64 runs (166 atoms): 3,141 to 6,192 s each on 4 vCPUs (AMD EPYC).", "r²SCAN relaxation, 128 runs (166 atoms): 117 to 1,399 s each on 16 vCPUs (AMD EPYC, Intel Xeon).", "HSE06 single point, 4 runs (166 atoms): 472 to 750 s each on 16 vCPUs (AMD EPYC, Intel Xeon)."]}